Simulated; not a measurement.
{"formula": "V2O3(SeO3)2", "space_group": "P2_1/c", "property": "spin–orbit splittings at the band edges", "method": {"name": "r²SCAN with spin–orbit coupling", "program": "dft", "known_error": "In our tests on 11 semiconductors with no atom heavier than tellurium, r²SCAN's split-off energies were typically 5% under the measured ones (in Carrier and Wei, arXiv:cond-mat/0403409), while its gaps are usually too narrow, and its spin splittings have had only one test against measurement (Sakano et al., arXiv:1205.3005)."}, "notes": ["The bands, and so the gap, were made self-consistent with spin–orbit coupling, with no atom moved.", "The crystal has an inversion, which with time reversal keeps every level twofold, so no band's spins are split.", "The remaining notes are on the crystal's structure and ground state.", "In our tests on thirteen oxides of pentavalent V, the gap in r²SCAN was from 13% narrower than the measured one to 30% wider, and more often wider."], "values": {"r²SCAN_gap_without_the_coupling_eV": 2.14, "r²SCAN_gap_with_the_coupling_eV": 2.14, "valence_top_at": "Γ", "conduction_bottom_at": "Γ", "valence_spin_splitting_meV": 0, "valence_spin_splitting_coefficient_α_eV_Å": 0, "conduction_spin_splitting_meV": 0, "conduction_spin_splitting_coefficient_α_eV_Å": 0}, "structure": {"cell": {"a": 8.058, "b": 10.355, "c": 10.423, "beta": 126.72}, "sites": [["V", "4e", 0.0188, 0.1032, 0.2934], ["V", "4e", 0.3721, 0.0312, 0.7167], ["Se", "4e", 0.2445, 0.3366, 0.6329], ["Se", "4e", 0.3166, 0.6559, 0.8764], ["O", "4e", 0.0865, 0.7265, 0.7269], ["O", "4e", 0.1046, 0.5491, 0.3817], ["O", "4e", 0.1381, 0.5444, 0.149], ["O", "4e", 0.223, 0.5298, 0.926], ["O", "4e", 0.2358, 0.186, 0.2903], ["O", "4e", 0.2435, 0.1777, 0.577], ["O", "4e", 0.3682, 0.5747, 0.7641], ["O", "4e", 0.4479, 0.0886, 0.8823], ["O", "4e", 0.4955, 0.6388, 0.2666]], "relaxed_in": "r²SCAN", "starting_structure": "a measured one from the Crystallography Open Database"}, "ground_state": {"method": "r²SCAN", "program": "dft", "energy_above_hull_meV_per_atom": 0, "magnetic_order": "none"}, "notes_on_the_results": {"notes": ["Without the coupling, neither edge is a threefold level that lies clear of the other bands, so no split-off energy is given."]}, "run_times": {"this_property": ["r²SCAN+SOC single point with band energies (52 atoms, 16 k-points, with a search for the band edges over many further k-points): 65 s on 16 vCPUs (AMD EPYC)."]}}